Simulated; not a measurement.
{"formula": "ScNi12B6", "space_group": "R-3m", "property": "optical response and colour of a metal", "method": {"name": "r²SCAN", "program": "dft", "known_error": "In our tests on 21 metals, its reflectance near 633 nm missed the measured one by 4 percentage points in the median, but by 19 to 28 in copper, TiN and AuAl₂, and in an earlier test by 38 in VN."}, "notes": ["The spectrum is that of independent particles, without local fields or spin–orbit coupling. The free electrons' damping isn't calculated, but taken as 0.1 eV. The transitions between bands are smeared by 0.1 eV, and their lifetimes, which would smooth peaks and dips, are left out.", "A reflectance is a flat surface's at normal incidence, and the colour is that of its mirror reflection in daylight. They and ε are means over polarisations. The film is free-standing and has that mean ε, and the sunlight is AM1.5G. The sphere is far smaller than the wavelength, and a value for a range is a mean over photon energy.", "The lowest plasmon is taken as the first energy at which ε₁ rises through zero with an ε₂ under 2, or under 5 if that zero is sharp. The strongest peak of energy loss can lie far higher. Over 8 eV ε₁ often grazes zero, so the plasmon can be many eV wide, and another zero could have counted. Its energy hasn't been tested against measurement."], "values": {"unscreened_plasma_energy_of_free_electrons_eV": 3.28, "least_unscreened_plasma_energy_over_polarisations_eV": 3.16, "polarisation_of_plasmon_and_onset": "none, as they are those of the mean ε", "lowest_plasmon_eV": 13.46, "interband_onset_eV": null, "reflectance_percent": {"450 nm": 48, "550 nm": 50, "633 nm": 56, "650 nm": 57}, "permittivity_at_633_nm": {"ε1": -4.5, "ε2": 16}, "interband_ε2": {"0.5 eV": 88, "0.75 eV": 59, "1 eV": 38, "1.25 eV": 30, "1.5 eV": 23, "2 eV": 16, "3 eV": 10, "5 eV": 8.8}, "plasmonic_quality_−ε1/ε2_at_633_nm": 0.27, "colour_CIELAB": {"L*": 77, "a*": 2, "b*": 4, "C*": 5}, "sunlight_absorbed_by_an_opaque_piece_percent": 41, "daylight_through_a_10_nm_film_percent": 30, "width_of_hyperbolic_range_eV": 0.0, "absorption_of_a_small_sphere_in_water_um2_per_um3": {"400 to 700 nm": 19, "700 to 1350 nm": 5.3}, "mean_interband_ε2_from_800_to_2500_nm": 44}, "structure": {"cell": {"a": 9.378, "c": 7.239}, "sites": [["Sc", "3a", 0, 0, 0], ["Ni", "18g", 0.3704, 0, 0.5], ["Ni", "18h", 0.0879, 0.9121, 0.3611], ["B", "18h", 0.1468, 0.8532, 0.6154]], "relaxed_in": "r²SCAN", "starting_structure": "a calculated one from the Alexandria database"}, "ground_state": {"method": "r²SCAN", "program": "dft", "energy_above_hull_meV_per_atom": 20, "magnetic_order": "none"}, "notes_on_the_results": {"notes": ["The free electrons' plasma energy is 3.28 eV (3.2 across c and 3.5 along c). The mean ε₁ first rises through zero at 3.05 eV, but with an ε₂ of 10 that is too damped to count as a plasmon. The lowest zero that is sharp, or has little loss, is the plasmon at 13.46 eV.", "The mean ε₂ of the transitions between bands is already over 1 at 0.3 eV, the lowest energy that is looked at, so no onset is given. A clear window, in which it stays under 1 just above the plasmon, is looked for only where the plasmon lies under 5 eV.", "The absorption of a small sphere of it in water has no strong, clear peak between 0.5 and 5 eV, but rises to 55 μm² per μm³ by 5 eV. The sphere's plasmon needs ε₁ near −3.5 and a small ε₂.", "From 4.95 eV to 5.80 eV, ε₁ is negative for one polarisation and positive for another, and that is the widest of several such stretches. But to count as hyperbolic it has to be larger in size than ε₂ in both, and no such range is 0.05 eV wide. Within that stretch it comes nearest at 5.53 eV, where ε is −1.1 + 7.4i across c and 1.3 + 8.8i along c."]}, "run_times": {"this_property": ["r²SCAN single point with independent-particle optics (19 atoms, 350 k-points, 253 bands, k·p interpolation between the k-points): 6.0 min on 4 vCPUs (Intel Xeon)."]}}